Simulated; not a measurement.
{"formula": "AsS", "space_group": "Pbcn", "property": "refractive index and optical absorption", "method": {"name": "r²SCAN+rVV10 by independent particles, moved to HSE06's gap, without excitons, local fields, phonons or spin–orbit coupling", "program": "dft", "known_error": "In our tests on 54 crystals with direct gaps over 1.2 eV, it missed the refractive index measured below the gap by 3% on average, while Abbe numbers were about a quarter too high, and absorption near the edge was often only half the measured."}, "notes": ["Local fields would lower the index and the absorption most for light polarised perpendicular to its layers. In our tests on four layered semiconductors, that index less the one within the layers was 0.2 to 0.6 too high, so a large birefringence may be half the real one, and a small one many times too small or of the wrong sign.", "The onsets share the error of HSE06's gap. In our tests on 150 semiconductors to which it gave 1 to 4 eV, HSE06 missed the measured gap by 0.3 eV on average, and was up to about 1 eV too narrow in ionic ones."], "caution": "Some of these results are doubtful; see the notes after them.", "structure": {"cell": {"a": 7.481, "b": 10.343, "c": 18.463}, "sites": [["As", "8d", 0.1215, 0.1419, 0.202], ["As", "8d", 0.1283, 0.3723, 0.7936], ["As", "8d", 0.13, 0.0904, 0.9069], ["As", "8d", 0.1363, 0.393, 0.0338], ["S", "8d", 0.1124, 0.3903, 0.5431], ["S", "8d", 0.1161, 0.0672, 0.666], ["S", "8d", 0.1339, 0.1153, 0.4487], ["S", "8d", 0.1354, 0.4175, 0.3257]], "relaxed_in": "r²SCAN+rVV10", "starting_structure": "a calculated one from the Open Quantum Materials Database"}, "values": {"refractive_index_at_long_wavelengths": 3.12, "electronic_permittivity": 9.75, "refractive_index_at_589_nm": 3.6, "refractive_index_at_589_nm_by_polarisation": {"along a": 3.86, "along b": 3.24, "along c": 3.68}, "birefringence_at_long_wavelengths": 0.246, "birefringence_at_589_nm": 0.618, "abbe_number": null, "onset_of_direct_absorption_at_1_per_μm_eV": 1.37, "onset_above_band_gap_eV": 0.16, "onset_of_direct_absorption_at_10_per_μm_eV": 2.48, "direct_absorption_at_589_nm_per_μm": 2.4, "efficiency_of_an_ideal_solar_cell_0.5_μm_thick_by_direct_absorption_percent": 26.6}, "measured": ["Measured on AsS (realgar, P21/c): refractive index 2.684 (at 589 nm, biaxial crystal).", "Measured on AsS (realgar, P21/c): refractive index 2.62 (at 589 nm).", "Measured on AsS (realgar, P21/c): refractive index 2.68 (at 589.6 nm).", "Measured on AsS (realgar, P21/c): refractive index 2.6 (at 589 nm, single value).", "Measured on AsS (realgar, P21/c): size of the birefringence 0.166 (at 589 nm)."], "ground_state": {"method": "r²SCAN+rVV10", "program": "dft", "energy_above_hull_meV_per_atom": 24, "magnetic_order": "none"}, "notes_on_the_results": {"notes": ["Every transition is moved up by 0.44 eV, which makes the least direct gap 1.21 eV, as in HSE06. That is also its band gap.", "The transition across r²SCAN+rVV10's least direct gap, at Γ, is forbidden or nearly so: its Kane energy 2|p|²/m is under 0.01 eV. The first transition at that point whose mean Kane energy is 1 eV or more lies 0.22 eV higher.", "Some polarisation reaches 1 per μm at 1.35 eV, and at 2.00 eV all of them do, a spread of 0.65 eV. By axis, it is first reached at 2.00 eV along a, 1.35 eV along b and 1.68 eV along c.", "Up to 8 eV, the mean ε₂, smoothed by 0.1 eV, has peaks of 1.1 at 1.5 eV and 17 at 4.1 eV.", "Light of 589 nm lies above the direct gap, so the index there is the real part of a complex one, which we haven't tested and which can change fast with the wavelength. The mean index rises by 0.2672 from 656 to 486 nm, for an Abbe number of 9.8, which doesn't count, since the crystal absorbs at or near those wavelengths.", "Sunlight (AM1.5G) offers 39.6 mA/cm² above the band gap of 1.21 eV, of which a film 500 nm thick on a mirror, with no reflection at its front, absorbs 31.8. With only the radiative loss of a perfect absorber with that gap, a film's efficiency would be 26.6%.", "The remaining notes are on the crystal's structure and ground state.", "The crystal lies 24 meV per atom above another structure of this formula, a measured one (COD 4102905) in space group P2_1/c, made of separate As₄S₄ molecules.", "At its size, the gap in r²SCAN+rVV10 is typically 20 to 40% too narrow, by our tests, and can be under half the real one."]}, "run_times": {"this_property": ["HSE06 single point with band energies (64 atoms, 4 k-points, bands at 1 k-point): 48 s on 32 vCPUs (AMD EPYC).", "r²SCAN+rVV10 single point with independent-particle optics (64 atoms, 24 k-points, 12-point k-mesh for the optics, 601 bands, k·p interpolation between the k-points): 2.6 min on 16 vCPUs (AMD EPYC).", "r²SCAN+rVV10 single point with independent-particle optics (64 atoms, 24 k-points, 1 k-point for the optics, 91 empty bands): 83 s on 16 vCPUs (AMD EPYC).", "Together these used 90 vCPU-minutes."]}}